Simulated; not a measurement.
{"formula": "C10H9N3O2S", "space_group": "P-1", "property": "refractive index and optical absorption", "method": {"name": "r²SCAN+rVV10 by independent particles, moved to HSE06's gap, without excitons, local fields, phonons or spin–orbit coupling", "program": "dft", "known_error": "In our tests on three crystals of molecules or rare-gas atoms the refractive index was 6 to 9% too high, partly because their relaxed cells are denser than the measured ones."}, "notes": ["Local fields, which are strong in a molecule or a molecular ion, would lower the index most along its bonds, and can halve the birefringence, though they hardly changed a carbonate's.", "The onsets rest on HSE06's gap, which is too narrow in such crystals, and leave out excitons, which lower a real edge and so take back much of that error, or reverse it. In our two tests, that gap lay 0.3 and 0.4 eV above the measured edge of absorption.", "Coordinates of k are in the reciprocal axes of the conventional cell.", "The remaining notes are on the crystal's structure and ground state.", "In a crystal of molecules, the gap in r²SCAN+rVV10 was typically 35 to 45% narrower than by G₀W₀ in our tests."], "values": {"refractive_index_at_long_wavelengths": 1.79, "electronic_permittivity": 3.22, "refractive_index_at_589_nm": 1.84, "refractive_index_at_589_nm_by_polarisation": {"at 32° from b": 1.77, "at 29° from c": 1.83, "at 9° from a": 1.92}, "birefringence_at_long_wavelengths": 0.146, "birefringence_at_589_nm": 0.155, "abbe_number": 22, "onset_of_direct_absorption_at_1_per_μm_eV": 3.98, "onset_above_band_gap_eV": 0.1, "onset_of_direct_absorption_at_10_per_μm_eV": 4.36, "direct_absorption_at_589_nm_per_μm": 0, "efficiency_of_an_ideal_solar_cell_0.5_μm_thick_by_direct_absorption_percent": 0.0}, "structure": {"cell": {"a": 5.994, "b": 7.522, "c": 12.53, "alpha": 92.73, "beta": 107.65, "gamma": 111.99}, "sites": [["C", "2i", 0.0642, 0.3209, 0.4162], ["C", "2i", 0.0352, 0.0511, 0.6783], ["C", "2i", 0.1817, 0.1049, 0.3202], ["C", "2i", 0.2313, 0.2919, 0.3678], ["C", "2i", 0.1523, 0.8354, 0.5831], ["C", "2i", 0.1854, 0.7693, 0.9317], ["C", "2i", 0.2044, 0.0238, 0.6308], ["C", "2i", 0.3958, 0.7013, 0.0992], ["C", "2i", 0.4005, 0.2775, 0.9394], ["C", "2i", 0.3841, 0.7826, 0.8931], ["H", "2i", 0.1041, 0.4675, 0.4526], ["H", "2i", 0.0394, 0.2828, 0.9121], ["H", "2i", 0.0178, 0.7894, 0.8808], ["H", "2i", 0.3091, 0.079, 0.2819], ["H", "2i", 0.3975, 0.4145, 0.3659], ["H", "2i", 0.2804, 0.8119, 0.5443], ["H", "2i", 0.3936, 0.6611, 0.1807], ["H", "2i", 0.3703, 0.1472, 0.6293], ["H", "2i", 0.3743, 0.8098, 0.8079], ["O", "2i", 0.157, 0.6998, 0.2911], ["O", "2i", 0.2872, 0.4257, 0.7055], ["N", "2i", 0.1819, 0.2981, 0.8749], ["N", "2i", 0.1946, 0.7286, 0.035], ["N", "2i", 0.4075, 0.2376, 0.0428], ["S", "2i", 0.087, 0.2871, 0.7366]], "relaxed_in": "r²SCAN+rVV10", "starting_structure": "a measured one from the Crystallography Open Database"}, "ground_state": {"method": "r²SCAN+rVV10", "program": "dft", "energy_above_hull_meV_per_atom": 267, "magnetic_order": "none"}, "notes_on_the_results": {"notes": ["Every transition is moved up by 0.84 eV, which makes the least direct gap 3.97 eV, as in HSE06. The band gap in HSE06 is 3.88 eV, and without phonons nothing is absorbed between the two.", "The transition across r²SCAN+rVV10's least direct gap, at a point near k = (−0.38, 0.5, 0.39), is weak: its Kane energy 2|p|²/m is 0.03 eV, as a mean over polarisations. The first transition at that point whose mean Kane energy is 1 eV or more lies 1.24 eV higher.", "Some polarisation reaches 1 per μm at 3.97 eV, and at 4.39 eV all of them do, a spread of 0.42 eV. The first polarisation lies at 10° from a and the last at 27° from a, 20° apart.", "Up to 11 eV, the mean ε₂, smoothed by 0.1 eV, has peaks of 2.2 at 4.6 eV, 5.3 at 5.7 eV and 1.8 at 7.6 eV.", "The remaining notes are on the crystal's structure and ground state.", "Its volume ends 5% smaller than in the measured structure from which it began. The calculation leaves out thermal and zero-point expansion."]}, "run_times": {"this_property": ["HSE06 single point with band energies (50 atoms, 16 k-points, bands at 5 k-points): 32 s on 16 vCPUs (Intel Xeon).", "r²SCAN+rVV10 single point with independent-particle optics (50 atoms, 40 k-points, 20-point k-mesh for the optics, 202 bands, k·p interpolation between the k-points): 29 s on 16 vCPUs (AMD EPYC).", "r²SCAN+rVV10 single point with independent-particle optics (50 atoms, 40 k-points, 1 k-point for the optics, 70 empty bands): 29 s on 16 vCPUs (Intel Xeon).", "Together these used 24 vCPU-minutes."]}}